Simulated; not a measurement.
{"formula": "Sr4Bi11", "space_group": "P-1", "property": "electric field gradients and quadrupole couplings", "method": {"name": "r²SCAN+rVV10", "program": "dft", "known_error": "In our tests on 74 crystals, 83 quadrupole couplings of various elements lay typically 10% from the measured ones, and within 25% four times in five, though small ones can be far off."}, "notes": ["The gradients are for atoms at rest. Vzz is the tensor's principal value of largest size. A coupling is the size of eQVzz/h, for the isotope's tabulated quadrupole moment Q (Stone, IAEA, INDC(NDS)-0833, 2021, and for Bi arXiv:2503.19488). A site's number counts its element's sites in the structure's order. The gradients are calculated with harder PAW data than usual, which can change the gradients at elements other than Bi by about a tenth.", "Spin–orbit coupling is left out, which can move the gradients at and beside Bi. In our tests it moved some heavy elements' by next to nothing, and Bi's in Bi₂Se₃ by over half."], "caution": "Some of these results are doubtful; see the notes after them.", "values": {"sites": {"Sr1": {"Vzz_1e21_V_per_m2": 1.43, "asymmetry": 0.7, "isotope": "87Sr", "quadrupole_coupling_size_MHz": 10.6, "highest_NQR_line_MHz": 1.69}, "Sr2": {"Vzz_1e21_V_per_m2": 2.34, "asymmetry": 0.37, "isotope": "87Sr", "quadrupole_coupling_size_MHz": 17.3, "highest_NQR_line_MHz": 2.85}, "Bi1": {"Vzz_1e21_V_per_m2": 70.8, "asymmetry": 0.54, "Vzz_axis": "at 41° to its shortest bond (to Bi)", "isotope": "209Bi", "quadrupole_coupling_size_MHz": 723, "highest_NQR_line_MHz": 118}, "Bi2": {"Vzz_1e21_V_per_m2": -75.6, "asymmetry": 0.62, "Vzz_axis": "at 57° to its shortest bond (to Bi)", "isotope": "209Bi", "quadrupole_coupling_size_MHz": 772, "highest_NQR_line_MHz": 125}, "Bi3": {"Vzz_1e21_V_per_m2": 54.1, "asymmetry": 0.32, "Vzz_axis": "towards a neighbouring Bi", "isotope": "209Bi", "quadrupole_coupling_size_MHz": 552, "highest_NQR_line_MHz": 91.3}, "Bi4": {"Vzz_1e21_V_per_m2": -55.6, "asymmetry": 0.59, "Vzz_axis": "towards a neighbouring Bi", "isotope": "209Bi", "quadrupole_coupling_size_MHz": 568, "highest_NQR_line_MHz": 91.9}, "Bi5": {"Vzz_1e21_V_per_m2": -63.3, "asymmetry": 0.07, "Vzz_axis": "at 74° to its shortest bond (to Bi)", "isotope": "209Bi", "quadrupole_coupling_size_MHz": 646, "highest_NQR_line_MHz": 108}, "Bi6": {"Vzz_1e21_V_per_m2": 52.1, "asymmetry": 0.59, "Vzz_axis": "at 18° to its shortest bond (to Bi)", "isotope": "209Bi", "quadrupole_coupling_size_MHz": 532, "highest_NQR_line_MHz": 86.1}}}, "structure": {"cell": {"a": 6.567, "b": 8.666, "c": 9.233, "alpha": 98.04, "beta": 104.12, "gamma": 91.94}, "sites": [["Sr", "2i", 0.1812, 0.3807, 0.1986], ["Sr", "2i", 0.3739, 0.9593, 0.7641], ["Bi", "1a", 0, 0, 0], ["Bi", "2i", 0.092, 0.2825, 0.8072], ["Bi", "2i", 0.1636, 0.0363, 0.3789], ["Bi", "2i", 0.2343, 0.5535, 0.6245], ["Bi", "2i", 0.3939, 0.6649, -0.0008], ["Bi", "2i", 0.4344, 0.7332, 0.3975]], "relaxed_in": "r²SCAN+rVV10", "starting_structure": "a calculated one from the Alexandria database"}, "ground_state": {"method": "r²SCAN+rVV10", "program": "dft", "energy_above_hull_meV_per_atom": 107, "magnetic_order": "none"}, "notes_on_the_results": {"notes": ["By Löwdin's projections, Bi1's p orbital along the axis of Vzz holds 0.88 electrons, and the two across it 1.22 each on average; Bi2's p orbital along the axis of Vzz holds 1.29 electrons, and the two across it 0.96 each on average; Bi5's p orbital along the axis of Vzz holds 1.28 electrons, and the two across it 0.99 each on average. These counts move charge from anions to cations, so they compare only between sites with like neighbours, and to about 0.03 electron. In our tests such counts followed large changes of a gradient, but not always those of about 10%.", "At Sr1 and Sr2, a coarser mesh of k-points may change the gradient by up to a quarter, or by 0.04 × 10²¹ V/m² where it is small."]}, "run_times": {"this_property": ["r²SCAN+rVV10 single point with electric field gradients, 2 runs (15 atoms, 800 eV cutoff): 92 s (200 k-points) and 5.4 min (396 k-points) on 16 vCPUs (Intel Xeon).", "r²SCAN+rVV10 single point (15 atoms, 200 k-points): 88 s on 16 vCPUs (Intel Xeon).", "Together these used 2.2 vCPU-hours."]}}